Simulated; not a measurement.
{"material": "amorphous SiO₂/largely crystalline HfO₂ with an oxide layer of 50% Be and 50% Ti", "family": "dipole layers between amorphous silica and largely crystalline hafnia", "design": {"dopant": "Ti", "codopant": "Be", "share": 50}, "added_cations_1e14_per_cm2": {"Be": 3.63, "Ti": 3.63}, "method": "Learned potentials made this structure. NEP89 quenched the two films, and PET-MAD relaxed them, and then, with every mass set to 25 u, melted the middle of the stack at 5000 K, held it at 3200 K for 4.5 ps, cooled it to 1400 K in 9 ps and then to 100 K, and relaxed it. r²SCAN at 500 eV (PAW, Γ point, dipole correction) then relaxed it for up to 12 steps, towards 0.12 eV/Å. Atoms tagged 0 stayed where the potentials put them, and those tagged 2 moved as one body. The undoped stacks' and crystalline oxides' values were calculated beforehand in the DFT code, with the same PAW files. A threshold shift is the vacuum step of a blank, which is the same stack with a layer of HfO₂, less this stack's.", "check_against_measurements": "This method missed its check: for six elements, differences between mean shifts were 0.32 V off, where 0.25 was allowed and predicting no change gives 0.44. That supports a large change's direction, and not its size. The other quantities are unchecked. No measured shift was compared for Be. Measured with Ti alone, in other stacks: about +0.25 V for 1 nm of its oxide (Maeng et al., Applied Physics Letters 96, 082905, 2010).", "limits": "There is no silicon channel, gate metal or fixed charge, and the layer was put at the interface by hand. The potentials have no explicit long-range electrostatics. PET-MAD's energies favour large dipoles more than r²SCAN's do, so it probably exaggerates differences between layers. The slab's free faces can set its gap. The melt's height is fixed by an assumed volume for each oxide, which the added thickness mostly repeats.", "note": "This is one small glass. Its step scatters from glass to glass by 0.6 to 1.2 V, depending on the layer, so only the mean of many is a prediction. A state's shares are as the DFT code divides it among the atoms, and another division would give other shares.", "zero_of_the_shifts": "The blank only adds HfO₂ to HfO₂, which should shift nothing, yet its vacuum step lies 0.26 ± 0.05 V from that of the stack with no layer, for an unknown cause. So the zero of these shifts is unsure by about that much, and those from the blank were mostly more negative than the measured ones.", "threshold_shift_of_all_cells_V": {"mean": 0.081, "standard_error": 0.068, "cells": 128, "mean_from_the_stack_with_no_layer": 0.345}, "r2SCAN": {"vacuum_step_hafnia_less_silica_eV": -2.084, "slab_gap_eV": 3.096, "highest_filled_state_shares": {"O": 0.94, "Si": 0.03, "Hf": 0.0, "Ti": 0.0, "Be": 0.02}, "lowest_empty_state_shares": {"O": 0.2, "Si": 0.0, "Hf": 0.04, "Ti": 0.76, "Be": 0.0}, "threshold_shift_V": 0.44, "largest_force_left_eV_per_angstrom": 0.068, "dopants": {"Be": {"effective_coordination_number": 2.85, "oxygen_bond_angstrom": 1.556, "share_of_its_oxygens_on_Si": 0.33, "share_of_its_oxygens_on_Hf": 0.67}, "Ti": {"effective_coordination_number": 4.1, "oxygen_bond_angstrom": 1.863, "share_of_its_oxygens_on_Si": 0.17, "share_of_its_oxygens_on_Hf": 0.78}}, "Si_O_Si_bridges": 41, "oxygens_on_one_Si": 14, "O_O_bonds": 0}, "structure_from_the_learned_potentials": {"cell_angstrom": [10.5, 10.5, 28.0], "elements": "O O O O O O Si Si Si O O O Si O Si Si Si Si O O O O O Si O O O Si O O Si O O O Si O O O Si O O Si O O O O O Si Si O Si O O O O O Si O O Si O Si O Si Si Si O O Si O O O O Hf Hf O Hf Hf O O Hf O O O Hf O O O O O O O Hf O Hf O O O O O Hf Hf O O O Hf Hf Hf O Hf O Hf O O O Hf O Hf O O O O O Hf O O O O O Hf O O Hf O Hf O O O Hf O O Hf Hf O O O Ti O Be O O Be Be O O Be Ti O O O O Ti Ti O", "tags": "11001100000011010001100001110101101101101100000100001011100001010101011112222112122221212122212121222122211211112112121221211112221211111111221211111111111111111111", "positions_angstrom": [[2.08, 7.017, 12.334], [6.305, 5.452, 12.008], [2.245, 6.961, 5.869], [9.739, 0.756, 5.082], [10.088, 1.077, 10.019], [6.935, 10.202, 10.226], [4.377, 3.445, 6.65], [8.325, 4.834, 6.431], [2.793, 5.748, 6.797], [3.972, 4.904, 6.018], [1.731, 2.239, 8.72], [9.006, 8.667, 5.41], [4.138, 0.175, 11.966], [3.208, 9.389, 12.318], [6.05, 4.673, 8.658], [7.565, 9.482, 11.546], [5.438, 9.182, 6.487], [8.047, 7.608, 6.207], [8.058, 1.578, 6.853], [0.602, 10.145, 17.485], [3.896, 7.722, 10.47], [2.16, 9.079, 7.62], [0.265, 2.458, 6.659], [9.608, 6.411, 8.442], [4.755, 3.789, 8.211], [6.922, 3.976, 9.812], [9.871, 5.352, 14.716], [10.36, 10.201, 10.858], [3.973, 8.956, 5.811], [0.515, 5.17, 11.669], [6.451, 1.424, 6.731], [5.344, 0.066, 13.101], [2.62, 4.471, 13.0], [10.213, 9.863, 7.289], [9.757, 4.754, 10.775], [10.158, 3.664, 9.642], [1.187, 9.284, 5.212], [5.466, 6.013, 9.341], [2.079, 5.45, 11.843], [9.506, 5.06, 7.543], [9.304, 6.088, 9.974], [9.025, 5.349, 18.096], [5.422, 9.258, 8.13], [1.712, 4.614, 7.269], [3.032, 2.526, 6.537], [6.487, 8.022, 6.08], [5.645, 2.652, 6.019], [3.91, 6.36, 9.594], [9.346, 2.083, 5.993], [3.34, 6.514, 8.11], [2.411, 8.58, 6.084], [6.914, 4.845, 7.278], [7.877, 0.037, 12.874], [8.411, 7.38, 7.816], [0.799, 9.392, 9.798], [9.915, 8.431, 13.947], [0.569, 2.352, 9.871], [0.404, 7.352, 8.213], [8.251, 6.157, 5.494], [1.647, 2.975, 7.291], [6.047, 0.08, 5.927], [3.439, 7.846, 12.017], [5.942, 1.275, 8.264], [7.016, 4.164, 11.44], [10.173, 9.781, 5.668], [5.676, 10.472, 9.243], [8.738, 3.546, 5.509], [4.502, 0.208, 10.376], [0.667, 8.96, 8.233], [8.622, 4.216, 11.761], [2.986, 5.333, 10.483], [3.361, 1.447, 12.473], [10.014, 2.225, 16.987], [2.124, 4.441, 21.385], [9.121, 4.435, 21.391], [0.372, 0.299, 21.094], [0.377, 7.024, 22.487], [5.624, 5.368, 17.366], [3.855, 9.582, 17.407], [7.375, 5.55, 21.107], [0.278, 7.015, 15.003], [7.375, 0.301, 21.1], [5.626, 5.881, 22.918], [0.356, 3.021, 20.903], [3.873, 1.771, 22.486], [9.156, 9.444, 19.187], [2.122, 0.631, 22.904], [2.044, 7.112, 18.329], [5.621, 3.069, 22.871], [2.024, 4.23, 19.25], [2.132, 8.324, 22.85], [3.891, 8.273, 20.898], [0.368, 1.773, 22.486], [4.833, 2.768, 14.418], [3.882, 7.026, 22.486], [9.218, 0.213, 15.435], [9.128, 8.322, 22.864], [9.074, 4.269, 19.327], [2.128, 5.884, 22.91], [2.115, 3.071, 22.853], [5.627, 9.686, 21.382], [0.249, 3.053, 18.728], [9.124, 0.626, 22.911], [3.876, 0.301, 21.092], [5.632, 8.323, 22.861], [7.475, 8.131, 18.833], [3.883, 8.098, 18.741], [5.627, 4.435, 21.394], [2.285, 6.764, 15.384], [6.514, 1.836, 13.741], [5.844, 6.979, 18.666], [5.812, 0.066, 17.562], [5.618, 0.626, 22.909], [7.643, 5.238, 17.278], [1.961, 1.786, 18.634], [7.371, 1.772, 22.493], [5.684, 9.439, 19.279], [9.123, 9.685, 21.384], [2.198, 9.45, 19.269], [9.13, 5.879, 22.915], [3.881, 3.022, 20.905], [9.096, 9.209, 11.064], [3.879, 5.548, 21.102], [0.422, 8.346, 18.6], [4.439, 1.533, 17.903], [1.286, 2.602, 11.266], [7.467, 9.384, 17.256], [9.114, 3.069, 22.869], [7.369, 3.019, 20.908], [2.125, 9.69, 21.378], [4.546, 7.116, 12.985], [0.373, 5.547, 21.101], [3.688, 3.186, 18.834], [4.929, 8.621, 15.131], [9.098, 0.441, 17.51], [9.355, 1.633, 19.298], [10.417, 7.688, 16.768], [10.289, 4.705, 17.286], [1.94, 2.622, 13.034], [5.366, 4.296, 19.176], [0.371, 8.272, 20.901], [7.379, 7.026, 22.493], [9.623, 3.492, 15.377], [7.381, 8.27, 20.903], [4.116, 3.867, 16.914], [7.897, 2.767, 14.769], [2.331, 0.324, 17.609], [2.67, 1.273, 15.943], [6.063, 6.892, 12.294], [6.784, 8.191, 12.006], [0.298, 0.12, 12.389], [2.517, 6.654, 16.924], [5.2, 9.975, 14.555], [9.113, 6.841, 18.787], [7.208, 1.374, 18.22], [7.871, 2.05, 19.504], [4.329, 6.979, 14.965], [0.424, 2.585, 14.283], [5.599, 0.657, 15.588], [4.043, 6.738, 17.095], [5.59, 5.828, 15.358], [4.228, 2.189, 15.965], [9.535, 10.155, 13.772], [6.485, 2.771, 12.073]]}, "structure_after_r2SCAN": {"cell_angstrom": [10.5, 10.5, 28.0], "elements": "O O O O O O Si Si Si O O O Si O Si Si Si Si O O O O O Si O O O Si O O Si O O O Si O O O Si O O Si O O O O O Si Si O Si O O O O O Si O O Si O Si O Si Si Si O O Si O O O O Hf Hf O Hf Hf O O Hf O O O Hf O O O O O O O Hf O Hf O O O O O Hf Hf O O O Hf Hf Hf O Hf O Hf O O O Hf O Hf O O O O O Hf O O O O O Hf O O Hf O Hf O O O Hf O O Hf Hf O O O Ti O Be O O Be Be O O Be Ti O O O O Ti Ti O", "tags": "11001100000011010001100001110101101101101100000100001011100001010101011112222112122221212122212121222122211211112112121221211112221211111111221211111111111111111111", "positions_angstrom": [[2.211, 6.939, 12.464], [6.394, 5.314, 11.974], [2.245, 6.961, 5.869], [9.739, 0.756, 5.082], [10.099, 1.1, 10.026], [7.001, 10.164, 10.19], [4.377, 3.445, 6.65], [8.325, 4.834, 6.431], [2.793, 5.748, 6.797], [3.972, 4.904, 6.018], [1.731, 2.239, 8.72], [9.006, 8.667, 5.41], [4.28, 0.075, 11.958], [3.341, 9.314, 12.41], [6.05, 4.673, 8.658], [7.678, 9.389, 11.45], [5.438, 9.182, 6.487], [8.047, 7.608, 6.207], [8.058, 1.578, 6.853], [1.148, 9.948, 17.302], [3.884, 7.711, 10.479], [2.16, 9.079, 7.62], [0.265, 2.458, 6.659], [9.608, 6.411, 8.442], [4.755, 3.789, 8.211], [6.993, 3.969, 9.748], [10.392, 5.217, 14.584], [10.444, 10.208, 10.796], [3.973, 8.956, 5.811], [0.619, 5.212, 11.627], [6.451, 1.424, 6.731], [5.576, -0.082, 12.949], [2.734, 4.412, 12.978], [10.213, 9.863, 7.289], [9.843, 4.783, 10.764], [10.236, 3.697, 9.632], [1.187, 9.284, 5.212], [5.493, 6.022, 9.345], [2.185, 5.392, 11.839], [9.506, 5.06, 7.543], [9.335, 6.102, 9.983], [9.621, 5.092, 17.874], [5.422, 9.258, 8.13], [1.712, 4.614, 7.269], [3.032, 2.526, 6.537], [6.487, 8.022, 6.08], [5.645, 2.652, 6.019], [3.936, 6.368, 9.577], [9.346, 2.083, 5.993], [3.34, 6.514, 8.11], [2.411, 8.58, 6.084], [6.914, 4.845, 7.278], [8.062, -0.131, 12.824], [8.411, 7.38, 7.816], [0.906, 9.431, 9.764], [10.28, 8.228, 13.78], [0.599, 2.363, 9.878], [0.404, 7.352, 8.213], [8.251, 6.157, 5.494], [1.647, 2.975, 7.291], [6.047, 0.08, 5.927], [3.56, 7.781, 12.059], [5.942, 1.275, 8.264], [7.143, 4.067, 11.372], [10.173, 9.781, 5.668], [5.719, 10.454, 9.225], [8.738, 3.546, 5.509], [4.547, 0.123, 10.357], [0.667, 8.96, 8.233], [8.735, 4.193, 11.742], [3.062, 5.314, 10.478], [3.548, 1.367, 12.468], [10.414, 2.053, 16.836], [2.723, 4.166, 21.174], [9.72, 4.16, 21.18], [0.971, 0.025, 20.882], [0.976, 6.75, 22.275], [6.238, 5.084, 17.14], [4.418, 9.308, 17.185], [7.974, 5.276, 20.895], [0.88, 6.842, 14.678], [7.974, 0.026, 20.889], [6.226, 5.606, 22.706], [0.956, 2.747, 20.691], [4.472, 1.497, 22.275], [9.742, 9.187, 18.986], [2.721, 0.357, 22.692], [2.618, 6.859, 18.157], [6.22, 2.794, 22.659], [2.621, 3.978, 19.051], [2.731, 8.05, 22.638], [4.49, 7.999, 20.686], [0.968, 1.498, 22.274], [5.244, 2.592, 14.239], [4.481, 6.752, 22.274], [9.642, 0.022, 15.291], [9.727, 8.047, 22.652], [9.666, 4.049, 19.129], [2.727, 5.61, 22.698], [2.715, 2.797, 22.641], [6.227, 9.412, 21.17], [0.819, 2.806, 18.527], [9.723, 0.352, 22.7], [4.476, 0.026, 20.88], [6.231, 8.048, 22.65], [8.055, 7.922, 18.614], [4.461, 7.84, 18.531], [6.226, 4.161, 21.182], [2.884, 6.586, 15.229], [6.923, 1.66, 13.564], [6.508, 6.696, 18.382], [6.357, -0.178, 17.337], [6.218, 0.352, 22.698], [8.289, 4.816, 16.988], [2.513, 1.553, 18.43], [7.97, 1.498, 22.282], [6.253, 9.163, 19.056], [9.722, 9.411, 21.173], [2.79, 9.197, 19.05], [9.729, 5.604, 22.704], [4.48, 2.748, 20.693], [9.211, 9.172, 10.958], [4.478, 5.274, 20.89], [1.001, 8.104, 18.334], [4.961, 1.256, 17.719], [1.351, 2.586, 11.258], [8.03, 9.175, 17.049], [9.714, 2.795, 22.658], [7.968, 2.745, 20.697], [2.725, 9.416, 21.166], [4.744, 7.03, 12.892], [0.973, 5.273, 20.889], [4.272, 2.936, 18.633], [5.606, 8.408, 14.984], [9.632, 0.223, 17.348], [9.918, 1.39, 19.147], [11.097, 7.502, 16.486], [10.928, 4.49, 17.113], [2.127, 2.542, 12.973], [5.966, 4.03, 18.966], [0.97, 7.997, 20.689], [7.979, 6.752, 22.281], [9.936, 3.404, 15.309], [7.98, 7.996, 20.692], [4.688, 3.618, 16.728], [8.246, 2.63, 14.613], [2.893, 0.081, 17.42], [3.172, 1.006, 15.766], [6.21, 6.776, 12.156], [6.965, 8.05, 11.868], [0.466, 0.059, 12.304], [3.071, 6.386, 16.752], [5.681, 9.773, 14.367], [9.66, 6.61, 18.475], [7.731, 1.114, 18.074], [8.436, 1.79, 19.324], [4.882, 6.799, 14.869], [0.7, 2.421, 14.265], [6.106, 0.466, 15.38], [4.61, 6.436, 16.945], [6.158, 5.62, 15.165], [4.72, 1.952, 15.764], [9.791, 9.917, 13.644], [6.727, 2.606, 11.916]]}, "run_times": ["melt and quench of 2 cells with the learned potential PET-MAD, 64 runs (164 atoms): 2,217 to 6,527 s each on 4 vCPUs (AMD EPYC, Intel Xeon).", "r²SCAN relaxation, 128 runs (164 atoms): 104 to 839 s each on 16 vCPUs (AMD EPYC, Intel Xeon).", "HSE06 single point, 4 runs (164 atoms): 380 to 562 s each on 16 vCPUs (AMD EPYC)."]}